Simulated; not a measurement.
{"formula": "Rb2Ba3Cu2Sb2S10", "space_group": "C2/m", "property": "band gap", "method": {"name": "HSE06, without phonons or spin–orbit coupling, but for the values that name the coupling", "program": "dft", "known_error": "In our tests on 80 compounds of Cu or Ag, HSE06 missed the measured gap by 0.35 eV on average, and was usually too narrow."}, "notes": ["HSE06's band edges were sought on its k-mesh, at points where the ground state's bands lie at or near their edges, and where its own levels pointed to a narrower gap. So a place that symmetry doesn't fix is usually taken from those bands, and is only rough.", "The change that spin–orbit coupling makes to the gap is from HSE06 made self-consistent with it.", "Coordinates of k are in the reciprocal axes of the conventional cell."], "structure": {"cell": {"a": 15.878, "b": 7.344, "c": 9.257, "beta": 116}, "sites": [["Rb", "4i", 0.2895, 0, 0.066], ["Ba", "2a", 0, 0, 0], ["Ba", "4i", 0.1664, 0, 0.5098], ["Cu", "4h", 0, 0.2927, 0.5], ["Sb", "4i", 0.4331, 0, 0.7814], ["S", "4i", 0.3825, 0, 0.4919], ["S", "8j", 0.0653, 0.1464, 0.738], ["S", "8j", 0.1698, 0.2551, 0.2198]], "relaxed_in": "r²SCAN+rVV10", "starting_structure": "a calculated one from the Open Quantum Materials Database"}, "values": {"band_gap_eV": 2.32, "gap_type": "indirect", "valence_top_at": "near k = (1.03, 0.4, −0.47)", "conduction_bottom_at": "near k = (0, 0.62, 0)", "least_direct_gap_eV": 2.37, "least_direct_gap_at": "near k = (0, 0.62, 0)", "band_gap_with_spin_orbit_eV": 2.31, "least_direct_gap_with_spin_orbit_eV": 2.36}, "ground_state": {"method": "r²SCAN+rVV10", "program": "dft", "energy_above_hull_meV_per_atom": 0, "band_gap_eV": 1.5, "band_gap_with_spin_orbit_eV": 1.49, "magnetic_order": "none"}, "run_times": {"this_property": ["HSE06 single point with band energies, 2 runs (19 atoms): 29 s (12 k-points, bands at 3 k-points) and 50 s (3×3×3 k-mesh, bands at 8 k-points) on 16 vCPUs (AMD EPYC).", "HSE06+SOC single point with band energies (19 atoms, 12 k-points, bands at 3 k-points): 2.3 min on 32 vCPUs (AMD EPYC).", "Together these used 96 vCPU-minutes."]}}